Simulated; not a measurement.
{"formula": "Zr3Ni2PdAl3", "space_group": "P-62m", "property": "plasma frequency and Fermi velocity", "method": {"name": "r²SCAN", "program": "The DFT code and BoltzTraP2 26.3.1", "known_error": "In our tests on 28 metals, its plasma frequencies missed the measured ones by 13% in the median and were mostly too high, most of all in the magnets Fe and FeSn, at 1.7 and 2.6 times the measured."}, "notes": ["BoltzTraP2 interpolated the bands from 140 irreducible k-points. The sums over the Fermi surface are at 300 K, without spin–orbit coupling. The plasma frequency is Drude's, unscreened. All electrons are taken to have one mean free path λ, which isn't calculated. Correlations that make electrons heavier are left out."], "caution": "Some of these results are doubtful; see the notes after them.", "values": {"plasma_frequency_eV": 2.78, "rms_fermi_velocity_1e5_m_per_s": 3.51, "resistivity_times_mean_free_path_1e-16_ohm_m2": 24.1, "lowest_plasma_frequency_eV": 1.15, "highest_plasma_frequency_eV": 4.52, "resistivity_times_mean_free_path_along_best_axis_1e-16_ohm_m2": 9.46, "resistivity_times_mean_free_path_along_worst_axis_1e-16_ohm_m2": 106}, "structure": {"cell": {"a": 6.969, "c": 3.534}, "sites": [["Zr", "3f", 0.4134, 0, 0], ["Ni", "2d", "1/3", "2/3", 0.5], ["Pd", "1a", 0, 0, 0], ["Al", "3g", 0.7393, 0, 0.5]], "relaxed_in": "r²SCAN", "starting_structure": "a calculated one from the Open Quantum Materials Database"}, "ground_state": {"method": "r²SCAN", "program": "dft", "energy_above_hull_meV_per_atom": 15, "magnetic_order": "none"}, "notes_on_the_results": {"notes": ["The plasma frequency is 1.15 eV in the ab plane and 4.52 along c, with a root mean square of 2.78. On their own k-mesh, these sums have 0.40 states per eV and atom at the Fermi level.", "The resistivity times λ is 106 × 10⁻¹⁶ Ω m² in the ab plane and 9.46 along c, with a harmonic mean of 24.1.", "Its free electrons move almost only along one direction. Such a metal often opens a gap by a Peierls distortion, which needs a larger cell or less symmetry than the relaxation allows."]}, "run_times": {"this_property": ["r²SCAN single point with band energies, 2 runs (9 atoms, 396 k-points): 19 s (bands at 56 k-points) and 23 s (bands at 140 k-points) on 4 vCPUs (AMD EPYC).", "r²SCAN single point with band energies (9 atoms, 396 k-points, bands at 320 k-points): 15 s on 16 vCPUs (AMD EPYC).", "BoltzTraP2, band interpolation and Boltzmann transport, 2 runs (9 atoms): 4 s (5 bands, 56 irreducible k-points) and 4 s (6 bands, 140 irreducible k-points) on 4 vCPUs (Intel Xeon).", "Together these used 7.3 vCPU-minutes."]}}